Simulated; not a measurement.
{"formula": "Ni4FeS4", "space_group": "I-42m", "property": "orbital make-up of the electronic states", "method": {"name": "r²SCAN, with Löwdin's projections of the states", "program": "our DFT code", "known_error": "In our tests on 61 crystals, our DFT code and VASP agreed within 0.05 eV on a centre and 1 point on a share nine times in ten, but another choice of orbitals often changes a share by 10 to 60% of itself, and typically moves a centre by 0.1 eV, or by 0.3 for an early metal's d and 0.7 for a metal's p."}, "notes": ["Our DFT code projects the states on free atoms' orbitals, made orthogonal by Löwdin's method, and our own script averages over energy, so counts and shares are approximate.", "A shell's centre is the mean energy of the middle 80% of its filled states, over all its element's atoms, and its marks are the means around their 10% and 90% points. Its count includes its share of the bonds, so a formally empty shell has one too.", "Energies are from the Fermi level, and states are counted down to −12 eV, or −17 for S 3p. A shell may have gaps between its marks, so its centre is a mean and needn't be a level. Weight in a distant band can pull a mark far out, and the centre too.", "Densities of states are of both spins, and are converged to about 5%, except beside narrow peaks and in dips. Those at the Fermi level are averaged over about 0.1 eV, so beside a steep edge they take in its tail.", "The rest of the states lies in shells that aren't named, such as most elements' outer s, or in no orbital, as between the atoms. Most metals' empty p shells aren't projected on, so their neighbours' counts and shares take in part of that weight.", "The remaining notes are on the crystal's structure and ground state.", "r²SCAN can give a metal moments that are too large, or that the real one lacks, and can choose the wrong order."], "values": {"filled_shells": {"Ni 3d": {"electrons_per_atom": 8.8, "centre_eV": -2.02, "lower_mark_eV": -4.5, "upper_mark_eV": -0.6}, "Fe 3d": {"electrons_per_atom": 6.7, "centre_eV": -3.2, "lower_mark_eV": -6.0, "upper_mark_eV": -0.8}, "S 3p": {"electrons_per_atom": 4.7, "centre_eV": -5.26, "lower_mark_eV": -6.9, "upper_mark_eV": -1.6}}, "states_at_the_fermi_level_per_eV_per_atom": 0.6, "mean_states_per_eV_per_atom_in_ranges_from_the_fermi_level": {"−1.5 to 0 eV": 1.03, "−0.3 to 0 eV": 0.86, "0 to 0.3 eV": 0.52, "0 to 1.5 eV": 0.66}, "shares_at_the_fermi_level_percent": {"Ni 3d": 65, "S 3p": 26, "Fe 3d": 4, "the rest": 5}, "states_at_the_fermi_level_per_eV_per_atom_of_its_element": {"Ni 3d": 0.88, "Fe 3d": 0.23, "S 3p": 0.34}}, "structure": {"cell": {"a": 5.131, "c": 10.215}, "sites": [["Ni", "4c", 0, 0.5, 0], ["Ni", "4e", 0, 0, 0.2513], ["Fe", "2a", 0, 0, 0], ["S", "8i", 0.2495, 0.2495, 0.3738]], "relaxed_in": "r²SCAN", "starting_structure": "a calculated one from the Open Quantum Materials Database"}, "ground_state": {"method": "r²SCAN", "program": "our DFT code", "energy_above_hull_meV_per_atom": 56, "magnetic_order": "ferrimagnetic"}, "notes_on_the_results": {"notes": ["Within 1.5 eV of the Fermi level the density of states, per eV and atom and averaged over about 0.1 eV, is highest (1.53) at the lower end of that range. Within 1.5 eV of the Fermi level it is lowest (0.46) at +0.45 eV."]}, "run_times": {"this_property": ["Our DFT code, r²SCAN single point with density of states (9 atoms, 8×8×8 k-mesh, 14×14×14 k-mesh for the density of states, spin-polarised): 52 s on 16 vCPUs (AMD EPYC)."]}}